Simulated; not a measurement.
{"formula": "Y5V2O12", "space_group": "C2/m", "property": "a calculation that gave no result", "of": {"calculation": "the electrons' response", "settings": {"functional": "hse06"}}, "method": {"name": "the electrons' response in HSE06, for the crystal as relaxed in r²SCAN+U (U = 1 eV on V)", "program": "dft"}, "notes": ["The remaining notes are on the crystal's structure and ground state.", "r²SCAN+U can choose the wrong magnetic order, or give one to a crystal that really has none.", "A U can give moments to a compound with one d electron that really has none, as it does the metal SrVO₃, and VO₂, whose ions really pair."], "caution": "The crystal's structure or ground state is in some doubt; see the notes after the results.", "structure": {"cell": {"a": 12.128, "b": 5.733, "c": 7.27, "beta": 107.52}, "sites": [["Y", "2a", 0, 0, 0], ["Y", "4i", 0.3068, 0, 0.1421], ["Y", "4i", 0.3113, 0, 0.6699], ["V", "4h", 0, 0.2318, 0.5], ["O", "4i", 0.001, 0, 0.6844], ["O", "4i", 0.4997, 0, 0.323], ["O", "8j", 0.1537, 0.2504, 0.0766], ["O", "8j", 0.1582, 0.2572, 0.5781]], "relaxed_in": "r²SCAN+U (U = 1 eV on V)", "starting_structure": "a calculated one from the Alexandria database"}, "ground_state": {"method": "r²SCAN+U", "program": "dft", "energy_above_hull_meV_per_atom": 11, "magnetic_order": "antiferromagnetic", "kind_of_order_is_decided_in_this_method": false}, "notes_on_the_results": {"notes": ["The electrons, or their response, did not reach self-consistency.", "The remaining notes are on the crystal's structure and ground state.", "The magnetic order is undecided, since the lowest states are too close to rank with confidence.", "The gap depends on the order: in r²SCAN+U and on the same k-points, another state, with a net moment of 1.0 μB per formula unit, has a gap that is 0.13 eV narrower."]}, "run_times": {"this_calculation": ["HSE06 single point (38 atoms, 25 k-points, spin-polarised): 28 min on 16 vCPUs (Intel Xeon).", "HSE06 DFPT permittivity and Born charges with their ground state, stopped by an error, 2 runs (38 atoms, 25 k-points, spin-polarised): 29 to 32 min each on 32 vCPUs (AMD EPYC).", "Together these used 40 vCPU-hours."]}}